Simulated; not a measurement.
{"series": "Binding of Cl⁻, to give V(IV) with n × chloride, at a net charge of +2 − n", "what_changes": "the number of ligands, n", "about": "These values are gathered from the members' own records, and the series may have further members that aren't given here. A pair of members is compared in the methods that have both. The methods disagree on it if two put it in opposite orders, each by more than any stated margin, and it's otherwise too close to tell if one is within that margin. Signs are counted likewise. A percentage is null where the mean size is within the margin. Agreement between methods doesn't show that they're right.", "quantities": [{"quantity": "log₁₀ K of binding, with 12 outer waters", "methods_and_checks": ["Single points in def2-TZVPD and SMD water, with any CCSD(T) in a local approximation (DLPNO) and near its basis limit, on B3LYP-D4's structures and vibrations of the lowest forms that a learned potential proposed, at 25 °C. Any CCSD(T) has ωB97M-V's outer waters. All methods share their arrangements, which scatter by about 6 kJ/mol a solute, so small differences between members may be chance. Against 553 binding constants that were measured, or follow from measured constants, ωB97M-V's values with 12 outer waters were 2.5 powers of ten off on average (50% of their mean size), with a mean error of +1.8. The other methods' average misses were: PBE0-D3(BJ) 3.3, r²SCAN-D4 2.9, CCSD(T) 2.5 (on 131). Between like-charged cases that differ only in the ion or the ligand, the 2741 changes were off by 67% of their measured mean size, and 92% of the 1754 of a power of ten or more had the right sign. Within one oxidation state, the 2708 changes were off by 67% of their measured mean size, and 92% of the 1736 of a power of ten or more had the right sign. The check of ωB97M-V, whose marks were 2 powers of ten, 50% and 85%, was missed."], "members": [{"member": "n = 1", "note": "[VO(H₂O)₅]²⁺ + Cl⁻ ⇌ [VOCl(H₂O)₄]⁺ + H₂O. Its record lists a doubt.", "ωB97M-V": -1.1, "PBE0-D3(BJ)": -0.3, "r²SCAN-D4": -0.8}, {"member": "n = 2", "note": "[VOCl(H₂O)₄]⁺ + Cl⁻ ⇌ [VOCl₂(H₂O)₃] + H₂O.", "ωB97M-V": -2.2, "PBE0-D3(BJ)": -2.4, "r²SCAN-D4": -2.4}], "agreement": {"margin": 0.5, "all methods": {"on_each_member's_sign": {"agree": 1, "disagree": 0, "too_close_to_tell": 1}, "on_each_pair's_order": {"agree": 1, "disagree": 0}}, "PBE0-D3(BJ) against ωB97M-V": {"on_each_member's_sign": {"agree": 1, "disagree": 0, "too_close_to_tell": 1}, "on_each_pair's_order": {"agree": 1, "disagree": 0}, "mean_difference": 0.3, "mean_absolute_difference_as_percent_of_the_mean_size": 30.3, "mean_absolute_difference_in_changes_between_members_as_percent_of_their_mean_size": 90.9}, "r²SCAN-D4 against ωB97M-V": {"on_each_member's_sign": {"agree": 2, "disagree": 0}, "on_each_pair's_order": {"agree": 1, "disagree": 0}, "mean_difference": 0.05, "mean_absolute_difference_as_percent_of_the_mean_size": 15.2, "mean_absolute_difference_in_changes_between_members_as_percent_of_their_mean_size": 45.5}}}, {"quantity": "log₁₀ K of binding, with no outer waters", "methods_and_checks": ["Single points in def2-TZVPD and SMD water, with any CCSD(T) in a local approximation (DLPNO) and near its basis limit, on B3LYP-D4's structures and vibrations of the lowest forms that a learned potential proposed, at 25 °C. Each species' form was chosen by ωB97M-V, allowing for outer waters, and so needn't be its lowest without them, or in another method. Against 553 binding constants that were measured, or follow from measured constants, ωB97M-V's values with no outer waters were 9.3 powers of ten off on average (185% of their mean size), with a mean error of +9.3. The other methods' average misses were: PBE0-D3(BJ) 10.0, r²SCAN-D4 10.1, LC-ωPBE-D3(BJ) 10.4, CCSD(T) 9.1 (on 188). Between like-charged cases that differ only in the ion or the ligand, the 2741 changes were off by 121% of their measured mean size, and 93% of the 1754 of a power of ten or more had the right sign. Within one oxidation state, the 2708 changes were off by 120% of their measured mean size, and 93% of the 1736 of a power of ten or more had the right sign. The check of ωB97M-V, whose marks were 2 powers of ten, 50% and 85%, was missed."], "members": [{"member": "n = 1", "note": "[VO(H₂O)₅]²⁺ + Cl⁻ ⇌ [VOCl(H₂O)₄]⁺ + H₂O. Its record lists a doubt.", "ωB97M-V": 9.7, "PBE0-D3(BJ)": 10.7, "r²SCAN-D4": 10.9, "LC-ωPBE-D3(BJ)": 10.3}, {"member": "n = 2", "note": "[VOCl(H₂O)₄]⁺ + Cl⁻ ⇌ [VOCl₂(H₂O)₃] + H₂O.", "ωB97M-V": 7.7, "PBE0-D3(BJ)": 8.5, "r²SCAN-D4": 8.6, "LC-ωPBE-D3(BJ)": 8.3}], "agreement": {"margin": 0.5, "all methods": {"on_each_member's_sign": {"agree": 2, "disagree": 0}, "on_each_pair's_order": {"agree": 1, "disagree": 0}}, "PBE0-D3(BJ) against ωB97M-V": {"on_each_member's_sign": {"agree": 2, "disagree": 0}, "on_each_pair's_order": {"agree": 1, "disagree": 0}, "mean_difference": 0.9, "mean_absolute_difference_as_percent_of_the_mean_size": 10.3, "mean_absolute_difference_in_changes_between_members_as_percent_of_their_mean_size": 10.0}, "r²SCAN-D4 against ωB97M-V": {"on_each_member's_sign": {"agree": 2, "disagree": 0}, "on_each_pair's_order": {"agree": 1, "disagree": 0}, "mean_difference": 1.05, "mean_absolute_difference_as_percent_of_the_mean_size": 12.1, "mean_absolute_difference_in_changes_between_members_as_percent_of_their_mean_size": 15.0}, "LC-ωPBE-D3(BJ) against ωB97M-V": {"on_each_member's_sign": {"agree": 2, "disagree": 0}, "on_each_pair's_order": {"agree": 1, "disagree": 0}, "mean_difference": 0.6, "mean_absolute_difference_as_percent_of_the_mean_size": 6.9, "mean_absolute_difference_in_changes_between_members_as_percent_of_their_mean_size": 0.0}}}, {"quantity": "the product's shortest bond from the centre to that ligand, in Å", "methods_and_checks": ["B3LYP-D4 in C-PCM water, with no outer waters. Each species' form was chosen by ωB97M-V, allowing for outer waters, and so needn't be its lowest without them, or in another method."], "members": [{"member": "n = 1", "note": "In [VOCl(H₂O)₄]⁺.", "B3LYP-D4": 2.321}, {"member": "n = 2", "note": "In [VOCl₂(H₂O)₃].", "B3LYP-D4": 2.364}]}]}